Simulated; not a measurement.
{"formula": "Sr2PdCu2", "space_group": "C2/m", "property": "plasma frequency and Fermi velocity", "method": {"name": "r²SCAN", "program": "The DFT code and BoltzTraP2 26.3.1", "known_error": "In our tests on 28 metals, its plasma frequencies missed the measured ones by 13% in the median and were mostly too high, most of all in the magnets Fe and FeSn, at 1.7 and 2.6 times the measured."}, "notes": ["BoltzTraP2 interpolated the bands from 5931 irreducible k-points. The sums over the Fermi surface are at 300 K, without spin–orbit coupling. The plasma frequency is Drude's, unscreened. All electrons are taken to have one mean free path λ, which isn't calculated. Correlations that make electrons heavier are left out."], "structure": {"cell": {"a": 11.192, "b": 4.349, "c": 11.32, "beta": 115.93}, "sites": [["Sr", "4i", 0.095, 0, 0.3891], ["Sr", "4i", 0.3, 0, 0.8629], ["Pd", "4i", 0.4289, 0, 0.1832], ["Cu", "4i", 0.0368, 0, 0.9157], ["Cu", "4i", 0.398, 0, 0.393]], "relaxed_in": "r²SCAN", "starting_structure": "a calculated one from the Alexandria database"}, "values": {"plasma_frequency_eV": 3.33, "rms_fermi_velocity_1e5_m_per_s": 5.06, "resistivity_times_mean_free_path_1e-16_ohm_m2": 24.2, "lowest_plasma_frequency_eV": 2.93, "highest_plasma_frequency_eV": 3.84, "resistivity_times_mean_free_path_along_best_axis_1e-16_ohm_m2": 18.0, "resistivity_times_mean_free_path_along_worst_axis_1e-16_ohm_m2": 32.1}, "ground_state": {"method": "r²SCAN", "program": "dft", "energy_above_hull_meV_per_atom": 50, "magnetic_order": "none"}, "notes_on_the_results": {"notes": ["The plasma frequency is 3.84 eV at 11° from c, 3.15 along b and 2.93 at 11° from the normal to the bc plane, with a root mean square of 3.33. On their own k-mesh, these sums have 0.41 states per eV and atom at the Fermi level.", "The resistivity times λ is 18.0 × 10⁻¹⁶ Ω m² at 7° from c, 26.7 along b and 32.1 at 7° from the normal to the bc plane, with a harmonic mean of 24.2."]}, "run_times": {"this_property": ["r²SCAN single point with band energies, 15 runs (10 atoms, 200 k-points): from 15 s (bands at 112 k-points) to 37 s (bands at 989 k-points) on 16 vCPUs (AMD EPYC), summing to 7.2 min.", "BoltzTraP2, band interpolation and Boltzmann transport, 4 runs (10 atoms, 5 bands): from 3 s (112 irreducible k-points) to 12 s (1,713 irreducible k-points) on 4 vCPUs (AMD EPYC), summing to 24 s.", "BoltzTraP2, band interpolation and Boltzmann transport (10 atoms, 5 bands, 5,931 irreducible k-points): 3.1 min on 32 vCPUs (AMD EPYC).", "Together these used 3.6 vCPU-hours."]}}